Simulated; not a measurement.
{"formula": "ScTiTa2C4", "space_group": "P2/m", "property": "orbital make-up of the electronic states", "method": {"name": "r²SCAN, with Löwdin's projections of the states", "program": "our DFT code", "known_error": "In our tests on 61 crystals, our DFT code and VASP agreed within 0.05 eV on a centre and 1 point on a share nine times in ten, but another choice of orbitals often changes a share by 10 to 60% of itself, and typically moves a centre by 0.1 eV, or by 0.3 for an early metal's d and 0.7 for a metal's p."}, "notes": ["Our DFT code projects the states on free atoms' orbitals, made orthogonal by Löwdin's method, and our own script averages over energy, so counts and shares are approximate.", "A shell's centre is the mean energy of the middle 80% of its filled states, over all its element's atoms, and its marks are the means around their 10% and 90% points. Its count includes its share of the bonds, so a formally empty shell has one too.", "Energies are from the Fermi level, and states are counted down to −17 eV. A shell may have gaps between its marks, so its centre is a mean and needn't be a level. Weight in a distant band can pull a mark far out, and the centre too.", "Densities of states are of both spins, and are converged to about 5%, except beside narrow peaks and in dips. Those at the Fermi level are averaged over about 0.1 eV, so beside a steep edge they take in its tail.", "The rest of the states lies in shells that aren't named, such as most elements' outer s, or in no orbital, as between the atoms. Most metals' empty p shells aren't projected on, so their neighbours' counts and shares take in part of that weight.", "The d shell of Sc is wide enough to take in part of the neighbours' states, so its weight in the filled states and at the Fermi level can be too high.", "These states are calculated without spin–orbit coupling, which would split Ta 5d."], "values": {"filled_shells": {"Sc 3d": {"electrons_per_atom": 1.9, "centre_eV": null, "lower_mark_eV": null, "upper_mark_eV": -1.5}, "Ti 3d": {"electrons_per_atom": 2.7, "centre_eV": -3.42, "lower_mark_eV": null, "upper_mark_eV": -1.3}, "Ta 5d": {"electrons_per_atom": 3.6, "centre_eV": null, "lower_mark_eV": null, "upper_mark_eV": -2.1}, "C 2p": {"electrons_per_atom": 3.4, "centre_eV": -3.7, "lower_mark_eV": -5.7, "upper_mark_eV": -1.6}}, "states_at_the_fermi_level_per_eV_per_atom": 0.2, "mean_states_per_eV_per_atom_in_ranges_from_the_fermi_level": {"−1.5 to 0 eV": 0.16, "−0.3 to 0 eV": 0.19, "0 to 0.3 eV": 0.25, "0 to 1.5 eV": 0.32}, "shares_at_the_fermi_level_percent": {"C 2p": 34, "Ta 5d": 32, "Ti 3d": 22, "Sc 3d": 9, "the rest": 4}, "states_at_the_fermi_level_per_eV_per_atom_of_its_element": {"Sc 3d": 0.14, "Ti 3d": 0.36, "Ta 5d": 0.26, "C 2p": 0.14}}, "structure": {"cell": {"a": 5.468, "b": 3.154, "c": 5.477, "beta": 109.35}, "sites": [["Sc", "1a", 0, 0, 0], ["Ti", "1e", 0.5, 0.5, 0], ["Ta", "1f", 0, 0.5, 0.5], ["Ta", "1g", 0.5, 0, 0.5], ["C", "2m", 0.2543, 0, 0.747], ["C", "2n", 0.2588, 0.5, 0.259]], "relaxed_in": "r²SCAN", "starting_structure": "a calculated one from the Alexandria database"}, "ground_state": {"method": "r²SCAN", "program": "our DFT code", "energy_above_hull_meV_per_atom": 14, "magnetic_order": "none"}, "notes_on_the_results": {"notes": ["Part of Sc 3d lies far down, among the s bands, which pull its lower mark down to −9.9 eV, and can pull its centre too, which comes out at −3.70 eV, so neither is given as a value.", "Part of Ta 5d lies far down, among the s bands, which pull its lower mark down to −11.0 eV, and can pull its centre too, which comes out at −4.79 eV, so neither is given as a value.", "Part of Ti 3d lies far down, among the s bands, which pull its lower mark down to −8.1 eV, so that isn't given as a value.", "Within 1.5 eV of the Fermi level the density of states, per eV and atom and averaged over about 0.1 eV, is highest (0.39) at the upper end of that range. Within 1.5 eV of the Fermi level it is lowest (0.12) at −0.95 eV."]}, "run_times": {"this_property": ["Our DFT code, r²SCAN single point with density of states (8 atoms, 539 k-points, 3,549-point k-mesh for the density of states): 23 s on 16 vCPUs (AMD EPYC)."]}}